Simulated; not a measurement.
{"material": "amorphous SiO₂/largely crystalline HfO₂ with an oxide layer of 75% Pa and 25% B", "family": "dipole layers between amorphous silica and largely crystalline hafnia", "design": {"dopant": "B", "codopant": "Pa", "share": 75}, "added_cations_1e14_per_cm2": {"B": 1.81, "Pa": 5.44}, "method": "Learned potentials made this structure. NEP89 quenched the two films, and PET-MAD relaxed them, and then, with every mass set to 25 u, melted the middle of the stack at 5000 K, held it at 3200 K for 4.5 ps, cooled it to 1400 K in 9 ps and then to 100 K, and relaxed it. r²SCAN at 500 eV (PAW, Γ point, dipole correction) then relaxed it for up to 12 steps, towards 0.12 eV/Å. Atoms tagged 0 stayed where the potentials put them, and those tagged 2 moved as one body. The undoped stacks' and crystalline oxides' values were calculated beforehand in the DFT code, with the same PAW files. A threshold shift is the vacuum step of a blank, which is the same stack with a layer of HfO₂, less this stack's.", "check_against_measurements": "This method missed its check: for six elements, differences between mean shifts were 0.32 V off, where 0.25 was allowed and predicting no change gives 0.44. That supports a large change's direction, and not its size. The other quantities are unchecked. No measured shift was compared for B. No measured shift was compared for Pa.", "limits": "There is no silicon channel, gate metal or fixed charge, and the layer was put at the interface by hand. The potentials have no explicit long-range electrostatics. PET-MAD's energies favour large dipoles more than r²SCAN's do, so it probably exaggerates differences between layers. The slab's free faces can set its gap. The melt's height is fixed by an assumed volume for each oxide, which the added thickness mostly repeats.", "note": "This is one small glass. Its step scatters from glass to glass by 0.6 to 1.2 V, depending on the layer, so only the mean of many is a prediction. A state's shares are as the DFT code divides it among the atoms, and another division would give other shares.", "zero_of_the_shifts": "The blank only adds HfO₂ to HfO₂, which should shift nothing, yet its vacuum step lies 0.26 ± 0.05 V from that of the stack with no layer, for an unknown cause. So the zero of these shifts is unsure by about that much, and those from the blank were mostly more negative than the measured ones. This layer's mean shift is negative from the blank and positive from the stack with no layer, so the calculation doesn't show which way it moves a threshold.", "threshold_shift_of_all_cells_V": {"mean": -0.244, "standard_error": 0.064, "cells": 126, "mean_from_the_stack_with_no_layer": 0.022}, "r2SCAN": {"vacuum_step_hafnia_less_silica_eV": -1.374, "slab_gap_eV": 3.083, "highest_filled_state_shares": {"Si": 0.0, "O": 0.93, "Hf": 0.03, "Pa": 0.04, "B": 0.0}, "lowest_empty_state_shares": {"Si": 0.0, "O": 0.11, "Hf": 0.01, "Pa": 0.88, "B": 0.0}, "threshold_shift_V": -0.166, "largest_force_left_eV_per_angstrom": 0.551, "dopants": {"B": {"effective_coordination_number": 2.98, "oxygen_bond_angstrom": 1.37, "share_of_its_oxygens_on_Si": 0.2, "share_of_its_oxygens_on_Hf": 0.4}, "Pa": {"effective_coordination_number": 5.35, "oxygen_bond_angstrom": 2.165, "share_of_its_oxygens_on_Si": 0.25, "share_of_its_oxygens_on_Hf": 0.75}}, "Si_O_Si_bridges": 42, "oxygens_on_one_Si": 12, "O_O_bonds": 0}, "structure_from_the_learned_potentials": {"cell_angstrom": [10.5, 10.5, 30.0], "elements": "Si O Si O O O O Si Si Si O Si Si O O O O O Si O O O Si Si O O Si O O Si Si O Si O O O O O Si O O Si O O O O O Si Si O O O O Si Si O O O O O O Si Si O O O O Si O Si O O O Hf Hf O Hf Hf O Hf Hf O O O O O O O O O Hf Hf Hf O O O O O O O Hf Hf Hf Hf O O O O Hf O O O Hf O O Hf O O O O O Hf O O O O O Hf O O O O Hf O Hf Hf Hf Hf O O O O O Hf Pa O O O Pa O Pa O O B Pa B O Pa O O O O O O O Pa O O O O", "tags": "11111001000011011001110101010110000100111000010100101100000111001011101122211121121121111122211112121112121211111212221211212212111211111211122111111111111111111111111111", "positions_angstrom": [[6.311, 6.96, 9.721], [3.356, 10.473, 12.136], [1.787, 4.556, 10.723], [7.648, 4.794, 12.697], [7.314, 0.404, 10.064], [4.228, 0.771, 6.147], [3.615, 0.023, 8.502], [10.181, 6.273, 10.241], [8.544, 1.323, 6.263], [1.654, 8.799, 6.768], [7.317, 7.693, 6.244], [6.32, 3.353, 6.299], [8.267, 3.978, 11.406], [7.35, 3.393, 10.206], [10.498, 6.438, 8.688], [6.372, 6.101, 11.077], [9.231, 5.034, 10.633], [3.289, 8.769, 6.598], [4.272, 9.977, 7.117], [6.719, 8.45, 10.18], [1.264, 6.883, 16.369], [6.903, 7.383, 13.355], [1.027, 1.058, 5.979], [5.967, 3.082, 9.384], [3.034, 5.487, 8.164], [5.125, 2.112, 10.361], [7.544, 6.204, 6.887], [9.646, 7.71, 10.699], [8.376, 9.32, 8.127], [6.51, 5.969, 12.697], [8.26, 2.136, 13.61], [3.107, 3.1, 7.273], [0.102, 6.146, 7.109], [7.594, 2.522, 5.715], [7.888, 10.376, 5.847], [0.796, 9.508, 11.859], [9.104, 5.886, 6.58], [1.35, 9.315, 8.309], [3.841, 5.502, 14.29], [9.821, 10.342, 9.941], [1.077, 6.021, 10.984], [2.081, 4.222, 7.809], [1.308, 1.248, 7.584], [0.946, 4.78, 6.801], [2.177, 1.953, 5.2], [1.203, 3.582, 11.816], [8.712, 1.345, 7.908], [7.059, 9.691, 11.125], [7.343, 9.203, 6.848], [6.665, 4.953, 6.307], [8.995, 2.964, 14.856], [1.139, 9.95, 5.72], [6.174, 10.036, 12.406], [4.073, 5.516, 9.378], [8.544, 0.18, 9.032], [5.803, 9.532, 7.239], [6.145, 2.661, 7.778], [0.892, 7.412, 6.459], [7.179, 6.339, 8.466], [6.662, 2.287, 13.496], [1.426, 3.876, 9.263], [1.816, 0.323, 11.796], [2.012, 0.276, 8.696], [4.918, 3.121, 5.462], [3.355, 4.984, 10.723], [10.025, 1.533, 5.618], [1.791, 0.793, 10.217], [9.916, 9.228, 11.115], [5.277, 4.51, 9.123], [3.613, 2.255, 5.973], [4.732, 6.999, 9.344], [8.505, 9.496, 11.947], [2.117, 9.661, 22.951], [9.123, 7.989, 24.081], [0.384, 5.553, 22.473], [0.32, 6.49, 20.366], [9.12, 2.643, 21.854], [0.402, 0.658, 19.687], [9.133, 4.563, 22.978], [3.693, 7.343, 17.143], [5.614, 7.553, 20.254], [7.374, 6.744, 24.209], [3.325, 4.146, 15.088], [7.248, 1.027, 21.672], [5.621, 1.597, 23.655], [1.383, 1.246, 13.08], [7.31, 6.661, 16.245], [4.429, 0.852, 14.769], [3.354, 1.219, 17.328], [2.256, 10.106, 19.505], [3.864, 0.262, 23.488], [7.365, 0.261, 23.5], [5.621, 7.998, 24.074], [5.247, 2.933, 16.988], [3.853, 3.585, 21.617], [1.89, 2.006, 19.966], [3.904, 5.275, 17.555], [3.876, 9.184, 24.791], [9.041, 5.073, 16.037], [9.124, 1.593, 23.671], [3.74, 1.086, 19.433], [7.903, 8.962, 14.036], [5.638, 2.676, 21.932], [3.884, 5.556, 22.471], [5.796, 2.187, 19.868], [2.123, 1.597, 23.653], [7.433, 6.35, 20.544], [2.112, 7.09, 22.274], [0.498, 6.299, 18.167], [3.922, 1.058, 21.574], [9.001, 1.612, 19.969], [8.771, 8.953, 15.843], [2.065, 2.69, 21.901], [5.634, 4.57, 22.968], [9.162, 7.237, 18.347], [0.363, 0.259, 23.498], [5.614, 7.09, 22.269], [3.873, 6.742, 24.212], [3.649, 3.181, 18.995], [0.369, 9.179, 24.8], [3.984, 6.748, 15.287], [7.342, 8.407, 17.206], [7.363, 9.182, 24.8], [4.715, 5.68, 20.328], [2.133, 4.567, 22.97], [0.374, 6.738, 24.218], [7.39, 3.649, 21.449], [7.389, 5.554, 22.471], [0.331, 3.699, 21.442], [0.538, 10.08, 15.817], [7.324, 4.81, 17.71], [5.623, 9.662, 22.939], [1.814, 3.288, 13.658], [0.018, 9.184, 20.342], [5.487, 0.877, 16.58], [8.988, 7.76, 20.292], [7.253, 0.535, 19.639], [2.12, 7.993, 24.08], [2.456, 5.648, 13.411], [7.229, 8.986, 20.255], [0.336, 1.155, 21.731], [9.126, 7.086, 22.273], [9.117, 9.657, 22.954], [1.991, 8.289, 20.427], [9.285, 0.663, 16.412], [2.148, 8.649, 14.054], [9.625, 7.85, 13.708], [5.49, 0.118, 18.506], [2.441, 0.013, 15.203], [3.408, 9.213, 16.551], [0.923, 7.066, 14.251], [1.612, 2.218, 15.463], [5.176, 5.354, 13.388], [7.85, 5.497, 16.655], [4.928, 1.447, 12.483], [9.577, 4.219, 15.11], [8.542, 0.584, 14.125], [2.634, 3.345, 17.076], [2.217, 7.3, 18.701], [7.432, 1.491, 16.871], [6.369, 9.552, 15.862], [3.944, 8.481, 20.638], [0.971, 4.435, 17.863], [0.233, 4.581, 14.483], [3.629, 2.914, 12.844], [5.489, 4.251, 18.647], [8.908, 2.679, 12.2], [8.387, 9.977, 18.229], [0.164, 1.308, 17.821], [5.504, 7.616, 18.152]]}, "structure_after_r2SCAN": {"cell_angstrom": [10.5, 10.5, 30.0], "elements": "Si O Si O O O O Si Si Si O Si Si O O O O O Si O O O Si Si O O Si O O Si Si O Si O O O O O Si O O Si O O O O O Si Si O O O O Si Si O O O O O O Si Si O O O O Si O Si O O O Hf Hf O Hf Hf O Hf Hf O O O O O O O O O Hf Hf Hf O O O O O O O Hf Hf Hf Hf O O O O Hf O O O Hf O O Hf O O O O O Hf O O O O O Hf O O O O Hf O Hf Hf Hf Hf O O O O O Hf Pa O O O Pa O Pa O O B Pa B O Pa O O O O O O O Pa O O O O", "tags": "11111001000011011001110101010110000100111000010100101100000111001011101122211121121121111122211112121112121211111212221211212212111211111211122111111111111111111111111111", "positions_angstrom": [[6.327, 6.914, 9.739], [3.413, 10.395, 12.116], [1.803, 4.491, 10.725], [7.802, 4.755, 12.65], [7.335, 0.358, 10.103], [4.228, 0.771, 6.147], [3.615, 0.023, 8.502], [10.174, 6.209, 10.223], [8.544, 1.323, 6.263], [1.654, 8.799, 6.768], [7.317, 7.693, 6.244], [6.32, 3.353, 6.299], [8.324, 3.897, 11.35], [7.325, 3.327, 10.214], [10.498, 6.438, 8.688], [6.404, 6.007, 11.058], [9.255, 4.931, 10.514], [3.289, 8.769, 6.598], [4.272, 9.977, 7.117], [6.778, 8.387, 10.197], [1.353, 6.716, 15.945], [6.978, 7.301, 13.286], [1.027, 1.058, 5.979], [5.95, 3.069, 9.364], [3.034, 5.487, 8.164], [5.097, 2.068, 10.282], [7.544, 6.204, 6.887], [9.641, 7.635, 10.717], [8.376, 9.32, 8.127], [6.596, 5.87, 12.671], [8.377, 2.042, 13.532], [3.107, 3.1, 7.273], [0.102, 6.146, 7.109], [7.594, 2.522, 5.715], [7.888, 10.376, 5.847], [0.884, 9.377, 11.74], [9.104, 5.886, 6.58], [1.35, 9.315, 8.309], [3.981, 5.211, 14.255], [9.834, 10.305, 9.922], [1.033, 5.944, 11.065], [2.081, 4.222, 7.809], [1.308, 1.248, 7.584], [0.946, 4.78, 6.801], [2.177, 1.953, 5.2], [1.275, 3.454, 11.77], [8.712, 1.345, 7.908], [7.134, 9.608, 11.142], [7.343, 9.203, 6.848], [6.665, 4.953, 6.307], [9.082, 2.942, 14.755], [1.139, 9.95, 5.72], [6.24, 9.947, 12.411], [4.075, 5.516, 9.374], [8.544, 0.18, 9.032], [5.803, 9.532, 7.239], [6.145, 2.661, 7.778], [0.892, 7.412, 6.459], [7.179, 6.339, 8.466], [6.776, 2.159, 13.454], [1.412, 3.88, 9.251], [1.872, 0.223, 11.741], [2.012, 0.276, 8.696], [4.918, 3.121, 5.462], [3.345, 4.983, 10.708], [10.025, 1.533, 5.618], [1.803, 0.783, 10.211], [9.951, 9.167, 11.067], [5.275, 4.505, 9.119], [3.613, 2.255, 5.973], [4.742, 6.991, 9.385], [8.577, 9.433, 11.955], [2.462, 9.806, 22.58], [9.468, 8.135, 23.71], [0.729, 5.698, 22.101], [0.586, 6.599, 20.016], [9.52, 2.837, 21.54], [0.547, 0.715, 19.395], [9.477, 4.709, 22.607], [3.954, 7.185, 16.934], [5.801, 7.716, 19.919], [7.718, 6.89, 23.838], [3.332, 3.93, 15.082], [7.534, 1.038, 21.235], [5.966, 1.743, 23.284], [1.402, 1.107, 13.013], [7.665, 6.932, 15.915], [4.64, 0.69, 14.55], [3.576, 1.057, 16.958], [2.23, 10.054, 18.962], [4.209, 0.407, 23.117], [7.71, 0.407, 23.128], [5.965, 8.143, 23.703], [5.691, 2.867, 16.576], [4.232, 3.717, 21.192], [2.215, 2.034, 19.544], [3.962, 5.085, 17.438], [4.22, 9.329, 24.42], [9.209, 5.185, 15.671], [9.468, 1.739, 23.3], [3.905, 0.658, 19.185], [7.971, 8.87, 14.083], [6.018, 2.81, 21.545], [4.229, 5.702, 22.1], [6.534, 2.59, 19.448], [2.467, 1.743, 23.282], [7.686, 6.541, 20.206], [2.457, 7.236, 21.903], [0.694, 6.346, 17.764], [4.249, 1.172, 21.177], [9.36, 1.977, 19.691], [9.021, 9.207, 15.859], [2.448, 2.813, 21.483], [5.979, 4.716, 22.597], [9.415, 7.352, 18.0], [0.708, 0.405, 23.127], [5.959, 7.235, 21.897], [4.218, 6.888, 23.84], [4.152, 2.782, 18.621], [0.714, 9.325, 24.428], [4.264, 6.5, 15.158], [7.605, 8.46, 17.145], [7.708, 9.328, 24.428], [4.706, 6.032, 20.074], [2.478, 4.713, 22.598], [0.719, 6.884, 23.847], [7.761, 3.775, 21.256], [7.733, 5.699, 22.1], [0.731, 3.855, 21.071], [0.952, 9.972, 15.992], [7.415, 4.977, 17.238], [5.967, 9.808, 22.568], [1.916, 3.113, 13.606], [0.357, 9.221, 20.286], [5.718, 0.893, 16.351], [9.296, 7.886, 19.946], [7.703, 0.871, 19.107], [2.464, 8.138, 23.708], [2.649, 5.468, 13.313], [7.542, 9.049, 19.356], [0.681, 1.295, 21.368], [9.471, 7.232, 21.902], [9.462, 9.802, 22.582], [2.2, 8.317, 20.06], [9.782, 0.695, 16.246], [2.225, 8.45, 13.929], [9.726, 7.806, 13.774], [5.708, 0.253, 18.309], [2.708, -0.213, 14.992], [3.722, 9.046, 16.304], [1.009, 6.827, 13.84], [1.584, 2.024, 15.338], [5.334, 5.088, 13.344], [8.042, 5.66, 16.262], [5.05, 1.356, 12.369], [9.678, 4.203, 14.85], [8.744, 0.536, 14.049], [2.472, 2.991, 17.157], [2.402, 7.314, 18.331], [7.765, 1.164, 17.029], [6.611, 9.494, 15.686], [4.2, 8.982, 20.084], [1.068, 4.439, 17.703], [0.334, 4.476, 14.193], [3.712, 2.753, 12.774], [5.665, 4.192, 18.22], [8.982, 2.587, 12.102], [9.461, 10.317, 18.271], [0.617, 1.721, 17.585], [5.745, 7.507, 17.847]]}, "run_times": ["melt and quench of 2 cells with the learned potential PET-MAD, 64 runs (170 atoms): 2,174 to 5,826 s each on 4 vCPUs (AMD EPYC, Intel Xeon).", "r²SCAN relaxation, 128 runs (170 atoms): 224 to 2,794 s each on 16 vCPUs (AMD EPYC, Intel Xeon).", "HSE06 single point, 4 runs (170 atoms): 547 to 1,471 s each on 16 vCPUs (AMD EPYC, Intel Xeon)."]}